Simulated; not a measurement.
{"material": "Cu9S5", "space_group": "R-3m (166)", "method": "Plane-wave PAW DFT in our DFT code, on a perfect, fully ordered crystal, which may really be disordered, or stable only at another pressure or temperature. The main method, r²SCAN, relaxed it at 0 K within its space group, and searched its primitive cell for a lower electronic or magnetic state. Its Fermi surface is in r²SCAN, PBEsol, LAK (the meta-GGA of Lebeda, Aschebrock and Kümmel) and HSE06, all from that structure and any moments, with no further search. Spin–orbit coupling is left out unless it's named. The interpolated bands were cut into sheets at a row of energies, for a thermal mean at 295 K, and Chambers's formula was summed over the electrons' semiclassical orbits on them, without magnetic breakdown. Except in any section on phonons, the scattering isn't calculated. Every state is assumed to have either the same mean free path λ or the same relaxation time, whose size then cancels from the weak-field Hall coefficient. In r²SCAN, PBEsol, LAK and HSE06 the sheets are the program's coarser ones, since the run with the usual ones failed. The Hall tensors for assumed scattering in r²SCAN, PBEsol, LAK and HSE06, at 295 K, and any bands' parts of them, come instead from further runs, in which our own code summed the weak-field limit of Chambers's formula over the sheets' triangles, with no orbits. Those sheets were cut at the usual accuracy, though in r²SCAN, PBEsol, LAK and HSE06 without the program's optional refinement.", "definitions": "The Hall tensor R is that of E = (R B) × J, and is negative for electrons. Its mean is a third of its trace. The Hall density is 1/|eR|, from that mean, and counts the carriers only for a single round pocket. ρλ is the resistivity times an equal path, and its mean is that of the mean conductivity. The Hall mobility is the size of the mean R over the mean resistivity, so in an anisotropic metal it mixes directions. It's left out where the anisotropy is extreme, or puts it above the mobility for every choice of axes. The ballistic conductance is per area of the named plane. x lies along a, y in the plane of a and b, and z at right angles to both.", "tests": "Our tests, as shares of a Hall tensor's largest component (or of 0.5e-10 m³/C, if that is more), for assumed scattering: in the main method, finer meshes and sheets moved about 4,000 metals' tensors at 0 K by a median 0.3%, about one in 100 by over 10%, and the worst by 56%. Our own sum over the triangles stands in for the orbits where the usual sheets failed, where ρλ differs over tenfold between directions, or where the tensors at 0 and 295 K lie very far apart. In PBEsol, VASP with BoltzTraP2 repeated 131 cells of up to 8 atoms within a median 2.5% for equal paths and 5% for equal times, though a tenth were over about 20% off, and the worst 73%. The finer settings moved the mean transverse magnetoresistance at 100 T nm by a median 0.3% of itself and up to 20%, where it's over 0.001%. HSE06's k-mesh is twice as coarse as the others', and neither it nor the phonons' meshes were tested.", "lab_check": "Our Hall coefficients missed their lab check, which was fixed beforehand for equal paths. In 15 nonmagnetic compounds at room temperature, two of them silicides and none an aluminide, the main method's differed from the measured ones by a median 59%, with one sign wrong, and 5 of 14 elements' signs were wrong too. For equal times the compounds' differed by 57%, with no sign wrong. With the phonons' own scattering they differed by 39%, with no sign wrong, in the 14 that gave a value. Most of the measurements are of films or were read off figures, and three doubtful ones were left out. Other studies of three of our worst misses, which we looked for only afterwards, differ from those used by up to tenfold and lie nearer to ours, so these figures may overstate our errors up to twofold.", "series": ["The Cu–S system: Hall coefficients"], "doubts": ["Some of these results are doubtful; see the notes after them."], "with_the_phonons'_scattering": "Its phonons weren't calculated, so its stability is unchecked too.", "Hall_coefficient_at_295_K_for_assumed_scattering_1e-10_m3_C": {"r²SCAN": {"equal_mean_free_paths": {"field along a": 11.1, "field along c": 13.8, "mean": 12.0}, "equal_relaxation_times": {"field along a": 8.25, "field along c": 11.4, "mean": 9.31}}, "PBEsol": {"equal_mean_free_paths": {"field along a": 10.1, "field along c": 13.6, "mean": 11.2}, "equal_relaxation_times": {"field along a": 5.26, "field along c": 10.9, "mean": 7.14}}, "LAK": {"equal_mean_free_paths": {"field along a": 11.6, "field along c": 13.8, "mean": 12.4}, "equal_relaxation_times": {"field along a": 8.72, "field along c": 11.2, "mean": 9.56}}, "HSE06": {"equal_mean_free_paths": {"field along a": 11.1, "field along c": 14.2, "mean": 12.1}, "equal_relaxation_times": {"field along a": 9.06, "field along c": 10.0, "mean": 9.38}}}, "its_mean_for_equal_paths": {"sign": "All 4 methods with a value have it positive, though they share that assumption.", "range_across_methods_1e-10_m3_C": 1.2, "as_percent_of_their_mean_size": 10.0}, "from_that_mean": {"r²SCAN": {"sign": "as of holes", "Hall_density_1e22_per_cm3": 0.518, "Hall_density_per_atom": 0.0762, "Hall_mobility_for_each_nm_of_path_cm2_V_s": 3.95}, "PBEsol": {"sign": "as of holes", "Hall_density_1e22_per_cm3": 0.555, "Hall_density_per_atom": 0.0816, "Hall_mobility_for_each_nm_of_path_cm2_V_s": 3.72}, "LAK": {"sign": "as of holes", "Hall_density_1e22_per_cm3": 0.505, "Hall_density_per_atom": 0.0743, "Hall_mobility_for_each_nm_of_path_cm2_V_s": 4.04}, "HSE06": {"sign": "as of holes", "Hall_density_1e22_per_cm3": 0.515, "Hall_density_per_atom": 0.0758, "Hall_mobility_for_each_nm_of_path_cm2_V_s": 3.86}}, "by_band_in_r²SCAN_for_equal_paths": {"about": "The bands near the Fermi level, upwards in energy, but for those with next to no part. Two that a screw axis sticks together on a face of the zone count as one.", "bands": [{"percent_of_the_conductivity": 1.1, "part_of_the_mean_Hall_coefficient_1e-10_m3_C": 0.758}, {"percent_of_the_conductivity": 2.2, "part_of_the_mean_Hall_coefficient_1e-10_m3_C": 1.23}, {"percent_of_the_conductivity": 4.0, "part_of_the_mean_Hall_coefficient_1e-10_m3_C": 1.56}, {"percent_of_the_conductivity": 6.2, "part_of_the_mean_Hall_coefficient_1e-10_m3_C": 1.25}, {"percent_of_the_conductivity": 7.9, "part_of_the_mean_Hall_coefficient_1e-10_m3_C": 0.911}, {"percent_of_the_conductivity": 9.3, "part_of_the_mean_Hall_coefficient_1e-10_m3_C": 0.794}, {"percent_of_the_conductivity": 16.1, "part_of_the_mean_Hall_coefficient_1e-10_m3_C": 1.83}, {"percent_of_the_conductivity": 21.4, "part_of_the_mean_Hall_coefficient_1e-10_m3_C": 1.87}, {"percent_of_the_conductivity": 31.7, "part_of_the_mean_Hall_coefficient_1e-10_m3_C": 1.84}]}, "magnetoresistance": {"about": "The rise of the resistivity in a field, in % and to no finer than 0.001, for equal paths. It depends only on the field times the path. A mean is over fields and currents along x, y and z. These values have no lab check.", "transverse_mean": {"r²SCAN": {"100 T nm": 3.5, "1000 T nm": 78.0}, "PBEsol": {"100 T nm": 3.5, "1000 T nm": 77.0}, "LAK": {"100 T nm": 3.5, "1000 T nm": 79.0}, "HSE06": {"100 T nm": 2.8, "1000 T nm": 73.0}}, "longitudinal_mean": {"r²SCAN": {"100 T nm": 2.6, "1000 T nm": 41.0}, "PBEsol": {"100 T nm": 2.6, "1000 T nm": 42.0}, "LAK": {"100 T nm": 2.6, "1000 T nm": 42.0}, "HSE06": {"100 T nm": 2.3, "1000 T nm": 38.0}}, "in_r²SCAN_at_100_T_nm": {"field along x": {"current along x": 1.2, "current along y": 1.2, "current along z": 6.0}, "field along y": {"current along x": 1.2, "current along y": 1.1, "current along z": 5.9}, "field along z": {"current along x": 3.2, "current along y": 3.2, "current along z": 5.5}}}, "Fermi_surface": {"r²SCAN": {"rho_lambda_1e-16_ohm_m2": {"along a": 24.0, "along c": 67.1, "mean": 30.5}, "mean_speed_1e5_m_s": 3.0, "ballistic_conductance_1e15_S_m2": {"(0001)": 0.153, "(10-10)": 0.289, "(11-20)": 0.283, "(10-11)": 0.287}}, "PBEsol": {"rho_lambda_1e-16_ohm_m2": {"along a": 24.2, "along c": 60.9, "mean": 30.3}, "mean_speed_1e5_m_s": 3.02, "ballistic_conductance_1e15_S_m2": {"(0001)": 0.161, "(10-10)": 0.288, "(11-20)": 0.283, "(10-11)": 0.286}}, "LAK": {"rho_lambda_1e-16_ohm_m2": {"along a": 23.8, "along c": 71.8, "mean": 30.6}, "mean_speed_1e5_m_s": 2.89, "ballistic_conductance_1e15_S_m2": {"(0001)": 0.149, "(10-10)": 0.29, "(11-20)": 0.284, "(10-11)": 0.288}}, "HSE06": {"rho_lambda_1e-16_ohm_m2": {"along a": 23.6, "along c": 93.6, "mean": 31.4}, "mean_speed_1e5_m_s": 3.77, "ballistic_conductance_1e15_S_m2": {"(0001)": 0.126, "(10-10)": 0.287, "(11-20)": 0.283, "(10-11)": 0.286}}}, "at_0_K": {"Hall_coefficient_1e-10_m3_C": {"r²SCAN": {"equal_mean_free_paths": {"field along a": 12.0, "field along c": 13.8, "mean": 12.6}, "equal_relaxation_times": {"field along a": 9.05, "field along c": 11.3, "mean": 9.78}}}, "largest_change_of_a_component_with_finer_meshes_and_sheets_in_r²SCAN": {"equal_mean_free_paths": {"1e-10_m3_C": 0.07, "percent_of_the_largest_component": 0.5}, "equal_relaxation_times": {"1e-10_m3_C": 0.043, "percent_of_the_largest_component": 0.4}}}, "copper_calculated_likewise": {"Hall_coefficient_at_295_K_1e-10_m3_C": {"with_the_phonons'_scattering": {"r²SCAN": -0.399, "PBEsol": -0.389, "RPBE": -0.477}, "equal_mean_free_paths": {"r²SCAN": -0.357, "PBEsol": -0.358, "LAK": -0.35, "HSE06": -0.375}, "equal_relaxation_times": {"r²SCAN": -0.452, "PBEsol": -0.453, "LAK": -0.444, "HSE06": -0.472}}, "transverse_magnetoresistance_at_100_T_nm_percent": {"r²SCAN": 0.027, "PBEsol": 0.027, "LAK": 0.027, "HSE06": 0.028}}, "structure_in_r²SCAN": {"conventional_cell": {"lengths_A": [3.8502, 3.8502, 48.1112], "angles_deg": [90.0, 90.0, 120.0]}, "primitive_vectors_A": [[1.9251, 1.1115, 16.0371], [-1.9251, 1.1115, 16.0371], [0.0, -2.2229, 16.0371]], "fractional_sites": [["Cu", 0.0, 0.0, 0.0], ["Cu", 0.148, 0.148, 0.148], ["Cu", 0.852, 0.852, 0.852], ["Cu", 0.2518, 0.2518, 0.2518], ["Cu", 0.7482, 0.7482, 0.7482], ["Cu", 0.3626, 0.3626, 0.3626], ["Cu", 0.6374, 0.6374, 0.6374], ["Cu", 0.449, 0.449, 0.449], ["Cu", 0.551, 0.551, 0.551], ["S", 0.5, 0.5, 0.5], ["S", 0.1, 0.1, 0.1], ["S", 0.9, 0.9, 0.9], ["S", 0.2986, 0.2986, 0.2986], ["S", 0.7014, 0.7014, 0.7014]]}, "notes_on_the_results": {"doubts": ["In HSE06 the program warned of a possible lower state, with a gap or unpaired spins, though true metals can get that warning too. None was searched for.", "In r²SCAN its ρλ differs 2.8-fold between directions, so a polycrystal's Hall coefficient can lie far from this mean."]}, "run_times": ["r²SCAN relaxation of the crystal, with a search for lower electronic states, in our DFT code (14 atoms): 1,430 s on 32 vCPUs (Intel Xeon).", "r²SCAN Fermi sheets at 295 K, with their orbits in a magnetic field, in our DFT code, in which at least one calculation stopped for want of memory: 162 s on 16 vCPUs (AMD EPYC).", "r²SCAN Fermi sheets at 295 K, with their orbits in a magnetic field, in our DFT code (14 atoms): 112 s on 16 vCPUs (AMD EPYC).", "r²SCAN Fermi sheets at 0 K, with their orbits in a magnetic field, in our DFT code, 2 runs (14 atoms): 99 to 246 s each on 16 vCPUs (AMD EPYC 9755, Intel Xeon).", "PBEsol Fermi sheets at 295 K, with their orbits in a magnetic field, in our DFT code, in which at least one calculation stopped for want of memory: 278 s on 16 vCPUs (Intel Xeon).", "PBEsol Fermi sheets at 295 K, with their orbits in a magnetic field, in our DFT code (14 atoms): 90 s on 16 vCPUs (AMD EPYC).", "LAK Fermi sheets at 295 K, with their orbits in a magnetic field, in our DFT code, in which at least one calculation stopped for want of memory: 470 s on 16 vCPUs (Intel Xeon).", "LAK Fermi sheets at 295 K, with their orbits in a magnetic field, in our DFT code (14 atoms): 86 s on 16 vCPUs (AMD EPYC).", "HSE06 Fermi sheets at 295 K, with their orbits in a magnetic field, in our DFT code, in which at least one calculation stopped for want of memory: 1,013 s on 16 vCPUs (Intel Xeon).", "HSE06 Fermi sheets at 295 K, with their orbits in a magnetic field, in our DFT code (14 atoms): 334 s on 16 vCPUs (Intel Xeon).", "r²SCAN Fermi sheets at 295 K, for the sum over their triangles, in our DFT code (14 atoms): 147 s on 16 vCPUs (Intel Xeon).", "PBEsol Fermi sheets at 295 K, for the sum over their triangles, in our DFT code (14 atoms): 65 s on 16 vCPUs (AMD EPYC).", "LAK Fermi sheets at 295 K, for the sum over their triangles, in our DFT code (14 atoms): 160 s on 16 vCPUs (Intel Xeon).", "HSE06 Fermi sheets at 295 K, for the sum over their triangles, in our DFT code (14 atoms): 933 s on 16 vCPUs (Intel Xeon)."]}